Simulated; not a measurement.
{"formula": "Sc2Se3", "space_group": "C2/m", "property": "point defect", "of": {"defect": "Se vacancy", "site": ["Se", "4i", 0.2565, 0, 0.7514]}, "method": {"name": "HSE06 supercell at one k-point, with the atoms held where r²SCAN left them after a search in PBEsol, and corrected for its size", "program": "VASP 6.6.1, with our DFT code for the band gap and the permittivities, and pydefect 0.10.1 for the correction", "known_error": "Seven anion vacancies' levels were 0.5 eV from measured ones on average."}, "notes": ["A shallow level's depth isn't the hybrid's own, since the model takes its mass and permittivity from the study in r²SCAN."], "caution": "Some of these results are doubtful; see the notes after them.", "structure": {"cell": {"a": 6.67, "b": 11.542, "c": 6.666, "beta": 109.55}, "sites": [["Sc", "2a", 0, 0, 0], ["Sc", "2d", 0, 0.5, 0.5], ["Sc", "4g", 0, 0.3339, 0], ["Se", "4i", 0.2565, 0, 0.7514], ["Se", "8j", 0.2487, 0.3362, 0.7553]], "relaxed_in": "r²SCAN", "starting_structure": "a calculated one from the Alexandria database"}, "values": {"host_band_gap_eV": 1.4, "stable_charges": [2, 1, 0], "further_charges_may_be_stable": true, "transition_levels": [{"charges": "+2/+1", "above_valence_band_eV": 1.35, "below_conduction_band_eV": 0.05, "kind": "shallow donor"}, {"charges": "+1/0", "above_valence_band_eV": 1.39, "below_conduction_band_eV": 0.01, "kind": "shallow donor"}]}, "ground_state": {"method": "r²SCAN", "program": "our DFT code", "energy_above_hull_meV_per_atom": 0, "magnetic_order": "none"}, "notes_on_the_results": {"notes": ["Charges from +2 to 0 were calculated, in a supercell of 50 atoms whose images lie 10.9 Å apart. There, at one mean-value k-point, away from Γ, VASP relaxed six defect structures with PBEsol, and then, with r²SCAN, the best at each charge that the defect held. A relaxation stops, often at its first step in the second functional, once it is predicted to gain under 4 meV more in the first or 8 meV in the second, and that gain is counted. One that runs out of steps may have up to 50 meV left. The size correction (after Kumagai and Oba) uses a static permittivity of 22 to 24 by axis. Of two sites it is on the one that is lowest at a charge of +2, by 0.07 eV in PBEsol. Its other charges were started only there, and on another site its levels may differ.", "VASP then ran HSE06 on two of the defect's structures and on the perfect cell, with the atoms held. Those are the states that were stable in r²SCAN or might become so, and the hybrid hasn't tested any other charge. The valence-band top is the perfect cell's highest level, moved by r²SCAN's step from its k-point to the true top, and the gap of 1.4 eV is HSE06's by our DFT code.", "As the Fermi level rises through the gap, the defect's charge goes from +2 to +1, then 0. (+2/+1) is shallow: no deeper state of its electron was found, and a hydrogen-like model with a calculated band mass of 0.44 free-electron masses binds it by roughly 0.047 eV. (+1/0) is shallow: no deeper state of its electron was found, and a hydrogen-like model with a calculated band mass of 0.44 free-electron masses binds it by roughly 0.012 eV. No negative state was found to be stable in the gap.", "Counting from the valence-band top, the study from r²SCAN's energies, in the same gap, has (+2/+1) shallow, about 0.047 eV from the conduction-band bottom by a hydrogen-like model; (+1/0) shallow, about 0.012 eV from the conduction-band bottom by a hydrogen-like model.", "At a charge of +2, its 4 nearest Sc (at first 2.69 to 2.75 Å away) move about 0.25 Å outwards.", "In HSE06 some of the charge is in a band at a charge of +1, so that state is left out.", "No run was made at a negative charge, since the search stops where PBEsol shows no level of the defect's own for more electrons, so such a state isn't ruled out.", "These further numbers aren't settled. A state at a charge of +1 isn't counted, since some of the charge is in a band. If it is counted, then by HSE06's own states, at +2 and +1, (+2/+1) lies 0.07 eV inside the conduction band. The energy of so spread an electron depends on the cell. At its one k-point, the perfect crystal's lowest empty level lies 0.39 eV above the conduction-band bottom, and the electron gains up to 0.11 eV by exchange with itself.", "Another form of this crystal is 2 meV per atom lower, so this one may be unstable to a distortion that this supercell can't hold.", "The remaining notes are on the crystal's structure and ground state.", "At its size, the gap in r²SCAN is typically 20 to 40% too narrow, by our tests, and can be under half the real one."]}, "run_times": {"this_property": ["Our DFT code, r²SCAN single point (10 atoms, 36 k-points): 6 s on 4 vCPUs (AMD EPYC).", "Our DFT code, HSE06 single point (10 atoms, 4×4×4 k-mesh): 45 s on 16 vCPUs (AMD EPYC).", "Our DFT code, r²SCAN single point with band energies (10 atoms, 84 k-points, bands at 4 k-points): 13 s on 4 vCPUs (AMD EPYC).", "Our DFT code, r²SCAN DFPT Γ-point phonons, permittivity and Born charges with their ground state (10 atoms, 4×4×4 k-mesh, 6×6×6 k-mesh for the density and further k-points of its own for the field's response): 92 s on 16 vCPUs (AMD EPYC).", "pydefect, finite-size charge corrections, 7 runs: 1 to 3 s each on 4 vCPUs (AMD EPYC), summing to 18 s.", "Its runs, timed or not, include those on the perfect crystal, and the semilocal search for the defect's structures."]}}